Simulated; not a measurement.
{"formula": "Mn6(PO4)4·H2O", "space_group": "Cc", "property": "orbital make-up of the electronic states", "method": {"name": "r²SCAN+U (U = 1.7 eV on Mn), with Löwdin's projections of the states", "program": "our DFT code", "known_error": "In our tests on eleven compounds of Cr to Ni, VASP's U, which acts on other orbitals than our DFT code's, gave the d states 1 to 9 points more of the valence edge, in one made the lowest empty state another band's, and moved the d states' centre up by up to 0.4 eV and the anion's p down by up to 0.6 in the five where those were compared, while another choice of orbitals often changes a share by 10 to 60% of itself."}, "notes": ["Our DFT code projects the states on free atoms' orbitals, made orthogonal by Löwdin's method, and our own script averages over energy, so counts and shares are approximate.", "A shell's centre is the mean energy of the middle 80% of its filled states, over all its element's atoms, and its marks are the means around their 10% and 90% points. Its count includes its share of the bonds, so a formally empty shell has one too.", "What a shell has below the lowest energy that is counted, as in the 2s bands of N, O and F, is left out, so its count can be short.", "Energies are from the valence-band top, and states are counted down to −12 eV. A shell may have gaps between its marks, so its centre is a mean and needn't be a level. Weight in a distant band can pull a mark far out, and the centre too.", "The U lowers the filled states of the shell that it acts on and raises the empty ones, so these figures depend on its size.", "The shares of the highest filled and the lowest empty state are means over any states that are degenerate with them. Those within 0.3 eV can differ, since a flatter band nearby can outweigh that state.", "The remaining notes are on the crystal's structure and ground state.", "In our tests on oxides of divalent Mn or Ni, the gap in r²SCAN with a U was mostly too narrow, by up to 1.8 eV.", "r²SCAN+U can choose the wrong magnetic order, or give one to a crystal that really has none."], "caution": "Some of these results are doubtful; see the notes after them.", "structure": {"cell": {"a": 9.341, "b": 17.477, "c": 8.159, "beta": 92.68}, "sites": [["Mn", "4a", 0, 0.0841, 0], ["Mn", "4a", 0.03, 0.4147, 0.0353], ["Mn", "4a", 0.2089, 0.1194, 0.3592], ["Mn", "4a", 0.2546, 0.2976, 0.586], ["Mn", "4a", 0.2946, 0.1877, 0.9322], ["Mn", "4a", 0.3569, 0.3724, 0.1222], ["H", "4a", 0.027, 0.4228, 0.3873], ["H", "4a", 0.5106, 0.0749, 0.0751], ["P", "4a", 0.0792, 0.2546, 0.234], ["P", "4a", 0.1769, 0.0506, 0.6697], ["P", "4a", 0.2515, 0.4687, 0.7699], ["P", "4a", 0.4724, 0.2396, 0.2882], ["O", "4a", 0.0589, 0.0835, 0.5496], ["O", "4a", 0.1011, 0.4972, 0.7115], ["O", "4a", 0.1254, 0.1855, 0.1291], ["O", "4a", 0.1369, 0.2587, 0.7881], ["O", "4a", 0.1385, 0.3307, 0.1724], ["O", "4a", 0.1424, 0.2356, 0.407], ["O", "4a", 0.149, 0.0355, 0.1883], ["O", "4a", 0.1774, 0.0893, 0.8389], ["O", "4a", 0.2333, 0.4256, 0.9327], ["O", "4a", 0.3126, 0.412, 0.644], ["O", "4a", 0.3175, 0.0657, 0.584], ["O", "4a", 0.3564, 0.464, 0.2969], ["O", "4a", 0.407, 0.2531, 0.1134], ["O", "4a", 0.4148, 0.2393, 0.7353], ["O", "4a", 0.4156, 0.3072, 0.3901], ["O", "4a", 0.4248, 0.1609, 0.3524], ["O", "4a", 0.4899, 0.1064, 0.9775]], "relaxed_in": "r²SCAN+U (U = 1.7 eV on Mn)", "starting_structure": "a measured one from the Crystallography Open Database"}, "values": {"filled_shells": {"Mn 3d": {"electrons_per_atom": 5.2, "centre_eV": -2.28, "lower_mark_eV": -5.0, "upper_mark_eV": -0.6}, "H 1s": {"electrons_per_atom": 0.4, "centre_eV": -8.24, "lower_mark_eV": -8.9, "upper_mark_eV": -5.4}, "P 3p": {"electrons_per_atom": 1.0, "centre_eV": -6.35, "lower_mark_eV": -7.2, "upper_mark_eV": -3.4}, "O 2p": {"electrons_per_atom": 5.1, "centre_eV": -4.2, "lower_mark_eV": -7.6, "upper_mark_eV": -1.5}}, "shares_within_0.3_eV_of_the_valence_band_top_percent": {"Mn 3d": 53, "O 2p": 43, "P 3p": 1, "the rest": 3}, "shares_within_0.3_eV_of_the_conduction_band_bottom_percent": {"H 1s": 6, "Mn 3d": 5, "O 2p": 3, "the rest": 85}, "shares_of_the_highest_filled_state_percent": {"Mn 3d": 53, "O 2p": 43, "the rest": 4}, "shares_of_the_lowest_empty_state_percent": {"H 1s": 6, "Mn 3d": 4, "O 2p": 1, "the rest": 89}}, "ground_state": {"method": "r²SCAN+U", "program": "our DFT code", "energy_above_hull_meV_per_atom": 0, "magnetic_order": "antiferromagnetic"}, "notes_on_the_results": {"notes": ["The rest of the states lies in shells that aren't named, such as most elements' outer s, or in no orbital, as between the atoms. At the conduction-band bottom it is so large that the named shells are a poor description. Most metals' empty p shells aren't projected on, so their neighbours' counts and shares take in part of that weight."]}, "run_times": {"this_property": ["Our DFT code, r²SCAN+U single point with density of states (58 atoms, 3×3×3 k-mesh, 7×7×7 k-mesh for the density of states, spin-polarised): 39 min on 16 vCPUs (Intel Xeon)."]}}